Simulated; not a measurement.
{"formula": "CsSnI3", "space_group": "Pnma", "property": "effective masses", "method": {"name": "r²SCAN+rVV10 without spin–orbit coupling or phonons, as the bare bands' conductivity masses, averaged over each edge's carriers at 300 K", "program": "The DFT code and BoltzTraP2 26.3.1", "known_error": "In our tests against HSE06 with spin–orbit coupling, r²SCAN's mean masses were 8% off for the electrons of 12 semiconductors and 13% off for the holes of nine, which were mostly too light."}, "notes": ["A carrier's mass is the harmonic mean over directions.", "The distance to the next band is the least at one k-point, among the states within 0.1 eV of the edge.", "Spin–orbit coupling on its heavy atoms can change the masses markedly.", "Coordinates of k are in the reciprocal axes of the conventional cell.", "The remaining notes are on the crystal's structure and ground state.", "The gap of a halide in r²SCAN+rVV10 is typically 25 to 35% too narrow, by our tests.", "With spin–orbit coupling a gap in r²SCAN+rVV10 is usually too narrow, so it needn't be nearer the real one than the gap without."], "caution": "The crystal's structure or ground state is in some doubt; see the notes after the results.", "structure": {"cell": {"a": 10.393, "b": 4.711, "c": 17.707}, "sites": [["Cs", "4c", 0.0856, 0.25, 0.1694], ["Sn", "4c", 0.3442, 0.25, 0.9383], ["I", "4c", 0.204, 0.25, 0.791], ["I", "4c", 0.3349, 0.25, 0.4993], ["I", "4c", 0.4678, 0.25, 0.1183]], "relaxed_in": "r²SCAN+rVV10", "starting_structure": "a measured one from the Crystallography Open Database"}, "values": {"electron_mass_mₑ": 0.64, "electron_masses_by_direction_mₑ": {"along b": 0.24, "along a": 1.9, "along c": 21}, "electron_density_of_states_mass_mₑ": 1.9, "effective_density_of_conduction_states_at_300_K_per_cm3": 6.8e+19, "conduction_bottom_at": "near k = (0.46, 0, 0)", "distance_to_the_next_conduction_band_eV": 0.0, "hole_mass_mₑ": 1.1, "hole_masses_by_direction_mₑ": {"along b": 0.97, "along c": 1.1, "along a": 1.2}, "hole_density_of_states_mass_mₑ": 1.7, "effective_density_of_valence_states_at_300_K_per_cm3": 5.7e+19, "valence_top_at": "near k = (0, 0.17, 0)", "distance_to_the_next_valence_band_eV": 0.0}, "ground_state": {"method": "r²SCAN+rVV10", "program": "dft", "energy_above_hull_meV_per_atom": 0, "magnetic_order": "none"}, "notes_on_the_results": {"notes": ["The remaining notes are on the crystal's structure and ground state.", "The ground state's band edges weren't searched for again with spin–orbit coupling, so its gap with that may be too wide."]}, "run_times": {"this_property": ["r²SCAN+rVV10 single point with band energies, 6 runs (20 atoms, 12 k-points): from 18 s (bands at 22 k-points) to 2.2 min (bands at 320 k-points) on 16 vCPUs (AMD EPYC), summing to 8.2 min.", "r²SCAN+rVV10 single point with band energies (20 atoms, 12 k-points, bands at 1 k-point): 23 s on 4 vCPUs (AMD EPYC).", "BoltzTraP2, band interpolation and Boltzmann transport (20 atoms, 8 bands, 612 irreducible k-points): 10 s on 4 vCPUs (AMD EPYC).", "Together these used 2.2 vCPU-hours."]}}